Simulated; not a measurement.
{"formula": "K2LiIrF6", "space_group": "Fm-3m", "property": "refractive index and optical absorption", "method": {"name": "r²SCAN by independent particles, moved to HSE06's gap, without excitons, local fields, phonons or spin–orbit coupling", "program": "dft", "known_error": "In our tests on 54 crystals with direct gaps over 1.2 eV, it missed the refractive index measured below the gap by 3% on average, while Abbe numbers were about a quarter too high, and absorption near the edge was often only half the measured."}, "notes": ["If p, d or f levels of Ir form a band edge, spin–orbit coupling mixes them, which can brighten a weak or forbidden transition, though not one that parity forbids.", "If this gap lies between the filled and the empty d levels of Ir, excitations within that shell can absorb light far below it.", "The onsets share the error of HSE06's gap. We have no test on such crystals, and in our tests on nine compounds of Pd, Pt or Ir without moments, none an oxide, fluoride or chloride, HSE06 missed the measured gap by 0.3 eV on average, either way.", "The remaining notes are on the crystal's structure and ground state.", "In our tests on compounds of Rh, Ir, Pd, Pt or Au with oxygen or a halogen, the gap in r²SCAN was typically 30 to 50% narrower than HSE06's, which may itself be too wide.", "With spin–orbit coupling a gap in r²SCAN is usually too narrow, so it needn't be nearer the real one than the gap without."], "caution": "Some of these results are doubtful; see the notes after them.", "values": {"refractive_index_at_long_wavelengths": 1.55, "electronic_permittivity": 2.41, "refractive_index_at_589_nm": 1.56, "abbe_number": 76, "onset_of_direct_absorption_at_1_per_μm_eV": 4.88, "onset_above_band_gap_eV": 0.28, "onset_of_direct_absorption_at_10_per_μm_eV": 8.74, "direct_absorption_at_589_nm_per_μm": 0, "efficiency_of_an_ideal_solar_cell_0.5_μm_thick_by_direct_absorption_percent": 0.0}, "structure": {"cell": {"a": 8.062}, "sites": [["K", "8c", 0.25, 0.25, 0.25], ["Li", "4a", 0, 0, 0], ["Ir", "4b", 0.5, 0.5, 0.5], ["F", "24e", 0.2503, 0, 0]], "relaxed_in": "r²SCAN", "starting_structure": "a calculated one from the Materials Project"}, "ground_state": {"method": "r²SCAN", "program": "dft", "energy_above_hull_meV_per_atom": 0, "magnetic_order": "none"}, "notes_on_the_results": {"notes": ["Every transition is moved up by 1.66 eV, which makes the least direct gap 4.60 eV, as in HSE06. That is also its band gap.", "The transition across r²SCAN's least direct gap, at X, is forbidden or nearly so: its Kane energy 2|p|²/m is under 0.01 eV. No transition at that point up to 3.0 eV higher has a mean Kane energy of 1 eV.", "Up to 12 eV, the mean ε₂, smoothed by 0.1 eV, has peaks of 0.15 at 5.0 eV, 2.5 at 9.1 eV and 5.0 at 10.0 eV.", "Spin–orbit coupling, which is left out, narrows the least direct gap by 0.27 eV, and may move the onsets by as much."]}, "run_times": {"this_property": ["HSE06 single point (10 atoms, 4×4×4 k-mesh): 7 s on 16 vCPUs (AMD EPYC).", "r²SCAN single point with independent-particle optics (10 atoms, 5×5×5 k-mesh, 75 bands, k·p interpolation between the k-points): 11 s on 4 vCPUs (AMD EPYC).", "r²SCAN single point with independent-particle optics (10 atoms, 5×5×5 k-mesh, 1 k-point for the optics, 21 empty bands): 6 s on 4 vCPUs (AMD EPYC).", "Together these used 3.0 vCPU-minutes."]}}